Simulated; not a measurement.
{"formula": "NaYbAs2O7", "space_group": "C2", "property": "magnetic ground state among collinear orders", "method": {"name": "r²SCAN", "program": "dft", "known_error": "On compounds of Ce, Yb and the actinides in our tests, it told rightly whether a magnet has a net moment or is an antiferromagnet in 29 of 41, and gave moments to 30 of 43 that have no magnetic order. Its competing phases and elements may have used any of our builds. Put on one zero, their energies agreed within 0.13 meV per atom in nine of ten, but about one magnetic run in fifty ended in another state."}, "notes": ["The moments are spins alone, and a site's is that within a sphere whose radius is about 0.4 of its atom's shortest bond.", "The values with spin–orbit coupling rest on a further run, with no atom moved and the spins started along c. All the others leave it out.", "r²SCAN binds trivalent Yb too weakly, by about 0.6 eV for each Yb atom beyond its usual error, and divalent YbCl₂ by 0.4, in our tests against measurement. It also puts Yb's filled 4f levels too high, which narrows the gap of a compound of divalent Yb or closes it.", "Beside the open 4f shell of trivalent Ce, Eu or Yb, the gap in r²SCAN usually opens at the 4f levels, and was 4 to 8 times too narrow in our tests on five oxides.", "With spin–orbit coupling a gap in r²SCAN is usually too narrow, so it needn't be nearer the real one than the gap without."], "caution": "Some of these results are doubtful; see the notes after them.", "structure": {"cell": {"a": 7.065, "b": 9.067, "c": 4.939, "beta": 102.31}, "sites": [["Na", "2a", 0, 0, 0], ["Yb", "2a", 0, 0.6154, 0], ["As", "4c", 0.2132, 0.2869, 0.4152], ["O", "2b", 0, 0.2192, 0.5], ["O", "4c", 0.1263, 0.7992, 0.2847], ["O", "4c", 0.1759, 0.4484, 0.2529], ["O", "4c", 0.244, 0.6507, 0.7919]], "relaxed_in": "r²SCAN", "starting_structure": "a calculated one from the Alexandria database"}, "values": {"magnetic_order": "ferromagnetic", "kind_of_order_is_decided_in_this_method": false, "net_moment_μB_per_formula_unit": 1.0, "magnetisation_T": 0.075, "site_moments_μB": {"Yb": 0.95}, "with_spin_orbit": {"sizes_of_spin_moments_μB": {"Yb": 0.87}, "net_spin_moment_μB_per_formula_unit": 0.92}, "without_it_on_the_same_k_points": {"sizes_of_spin_moments_μB": {"Yb": 0.95}, "net_spin_moment_μB_per_formula_unit": 1.0}, "list_of_orders": [{"order": "parallel spins", "energy_meV_per_magnetic_atom": 0}, {"order": "spins opposed in all of the Yb–Yb pairs at 4.94 Å and all at 5.75 Å", "energy_meV_per_magnetic_atom": 0.0}, {"order": "spins opposed in none of the Yb–Yb pairs at 4.94 Å and half at 5.75 Å", "energy_meV_per_magnetic_atom": 0.1}, {"order": "spins opposed in all of the Yb–Yb pairs at 4.94 Å and half at 5.75 Å", "energy_meV_per_magnetic_atom": 0.1}]}, "ground_state": {"method": "r²SCAN", "program": "dft", "energy_above_hull_meV_per_atom": 4}, "notes_on_the_results": {"notes": ["By their coarse meshes of k-points, the list's energies can be several meV off.", "The lowest orders that were compared lie within 1 meV per magnetic atom of each other, so in this method the crystal would order only below about 10 K, if at all, unless other pairs of spins couple more strongly.", "The magnetic order is undecided, since the lowest states are too close to rank with confidence. One of them has opposed spins and no net moment, and the values are for another.", "This is the lowest state found from seven collinear starts. The list's distances and energies, per Yb, are from rougher runs with fewer k-points, on the structure relaxed from parallel spins. With the full k-points, and relaxed only where that promised a gain, the best other state lies within 0.1 meV per Yb of it. The gap depends on the order: in r²SCAN and on the same k-points, another state, with opposed spins and no net moment, has a gap that is 0.06 eV wider. The list leaves out further states, from +0.1 up."]}}